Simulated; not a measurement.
{"formula": "AgPbAsO4", "space_group": "P-1", "property": "effective masses", "method": {"name": "r²SCAN without spin–orbit coupling or phonons, as the bare bands' conductivity masses, averaged over each edge's carriers at 300 K", "program": "The DFT code and BoltzTraP2 26.3.1", "known_error": "We have no test on bands as narrow as its holes', whose masses depend strongly on the functional, and whose real carriers often hop as small polarons, while in our tests the electrons' masses of 12 semiconductors were 8% off HSE06's."}, "notes": ["A carrier's mass is the harmonic mean over directions.", "The distance to the next band is the least at one k-point, among the states within 0.1 eV of the edge.", "Spin–orbit coupling on its heavy atoms can change the masses markedly.", "Coordinates of k are in the reciprocal axes of the conventional cell.", "The remaining notes are on the crystal's structure and ground state.", "r²SCAN puts Cu's and Ag's filled d levels too high, so such a compound's gap is typically 0.8 to 1.5 eV too narrow, and can close.", "With spin–orbit coupling a gap in r²SCAN is usually too narrow, so it needn't be nearer the real one than the gap without."], "structure": {"cell": {"a": 4.852, "b": 5.839, "c": 7.992, "alpha": 92.18, "beta": 106.69, "gamma": 95.38}, "sites": [["Ag", "2i", 0.1699, 0.3021, 0.4948], ["Pb", "2i", 0.0922, 0.7646, 0.1734], ["As", "2i", 0.4123, 0.7304, 0.8113], ["O", "2i", 0.2165, 0.602, 0.9341], ["O", "2i", 0.211, 0.9082, 0.6746], ["O", "2i", 0.2822, 0.1145, 0.062], ["O", "2i", 0.4937, 0.4797, 0.309]], "relaxed_in": "r²SCAN", "starting_structure": "a calculated one from the Open Quantum Materials Database"}, "values": {"electron_mass_mₑ": 0.79, "electron_masses_by_direction_mₑ": {"at 28° from [111]": 0.56, "at 15° from [01−1]": 0.73, "at 13° from [1−1−1]": 1.6}, "electron_density_of_states_mass_mₑ": 1.1, "effective_density_of_conduction_states_at_300_K_per_cm3": 2.9e+19, "conduction_bottom_at": "zone-boundary point k = (0, 0.5, −0.5)", "distance_to_the_next_conduction_band_eV": 0.53, "hole_mass_mₑ": 3.0, "hole_masses_by_direction_mₑ": {"at 6° from the normal to the ac plane": 2.0, "at 6° from a": 2.5, "at 4° from the normal to the ab plane": 11}, "hole_density_of_states_mass_mₑ": 4.5, "effective_density_of_valence_states_at_300_K_per_cm3": 2.4e+20, "valence_top_at": "near k = (0.43, −0.52, 0.29)", "distance_to_the_next_valence_band_eV": 0.48}, "ground_state": {"method": "r²SCAN", "program": "dft", "energy_above_hull_meV_per_atom": 0, "magnetic_order": "none"}, "run_times": {"this_property": ["r²SCAN single point with band energies, 5 runs (14 atoms, 60 k-points): from 14 s (bands at 146 k-points) to 32 s (bands at 320 k-points) on 16 vCPUs (Intel Xeon), summing to 1.8 min.", "r²SCAN single point with band energies (14 atoms, 60 k-points, bands at 1 k-point): 18 s on 4 vCPUs (Intel Xeon).", "BoltzTraP2, band interpolation and Boltzmann transport (14 atoms, 3 bands, 657 irreducible k-points): 17 s on 4 vCPUs (Intel Xeon).", "Together these used 31 vCPU-minutes."]}}